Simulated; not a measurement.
{"series": "Crystals in P6_3/mcm with 2+4 Nb, 12 S and 2 X in the primitive cell: Hall coefficients", "what_changes": "the element X, and at times its site or the structure's type", "about": "These values are gathered from the members' own records, and the series may have further members that aren't given here. A pair of members is compared in the methods that have both. The methods disagree on it if two put it in opposite orders, each by more than any stated margin, and it's otherwise too close to tell if one is within that margin. Signs are counted likewise. A percentage is null where the mean size is within the margin. Agreement between methods doesn't show that they're right.", "quantities": [{"quantity": "the mean weak-field Hall coefficient at 295 K, for equal mean free paths, in 1e-10 m³/C", "methods_and_checks": ["Plane-wave PAW DFT, on perfect crystals at zero pressure, some of which may really be disordered, or stable only at another pressure or temperature. The main method is r²SCAN. Every method takes the main one's 0 K lattice. The transport is semiclassical, and the scattering isn't calculated: all states are assumed to have equal paths. The mean is a third of the Hall tensor's trace, and is negative for electrons. Our Hall coefficients missed their lab check, which was fixed beforehand for equal paths. In 15 nonmagnetic compounds at room temperature, two of them silicides and none an aluminide, the main method's differed from the measured ones by a median 59%, with one sign wrong, and 5 of 14 elements' signs were wrong too. For equal times the compounds' differed by 57%, with no sign wrong. With the phonons' own scattering they differed by 39%, with no sign wrong, in the 14 that gave a value. Most of the measurements are of films or were read off figures, and three doubtful ones were left out. Other studies of three of our worst misses, which we looked for only afterwards, differ from those used by up to tenfold and lie nearer to ours, so these figures may overstate our errors up to twofold."], "members": [{"member": "GeNb3S6 (P6_3/mcm)", "note": "In HSE06 the program warned of a possible lower state, with a gap or unpaired spins, though true metals can get that warning too. None was searched for. In r²SCAN its ρλ differs 12-fold between directions, so a polycrystal's Hall coefficient can lie far from this mean.", "r²SCAN": 12.0, "PBEsol": 12.3, "LAK": 12.2, "HSE06": 11.2, "r²SCAN with spin–orbit coupling": 12.4}, {"member": "SnNb3S6 (P6_3/mcm)", "note": "In HSE06 the program warned of a possible lower state, with a gap or unpaired spins, though true metals can get that warning too. None was searched for. In r²SCAN its ρλ differs 22-fold between directions, so a polycrystal's Hall coefficient can lie far from this mean. In r²SCAN, LAK, HSE06 and r²SCAN with spin–orbit coupling it conducts so poorly in some direction that the Hall components with the current or the Hall voltage along it, and so their mean, may be numerically unsure.", "r²SCAN": 14.6, "PBEsol": 14.9, "LAK": 15.0, "HSE06": 12.2, "r²SCAN with spin–orbit coupling": 16.0}, {"member": "PbNb3S6 (P6_3/mcm)", "note": "In HSE06 the program warned of a possible lower state, with a gap or unpaired spins, though true metals can get that warning too. None was searched for. In r²SCAN its ρλ differs 22-fold between directions, so a polycrystal's Hall coefficient can lie far from this mean. In r²SCAN, LAK, HSE06 and r²SCAN with spin–orbit coupling it conducts so poorly in some direction that the Hall components with the current or the Hall voltage along it, and so their mean, may be numerically unsure.", "r²SCAN": 11.1, "PBEsol": 11.1, "LAK": 11.0, "HSE06": 11.3, "r²SCAN with spin–orbit coupling": 11.3}], "agreement": {"margin": 0.05, "all methods": {"on_each_member's_sign": {"agree": 3, "disagree": 0}, "on_each_pair's_order": {"agree": 2, "disagree": 1}}, "PBEsol against r²SCAN": {"on_each_member's_sign": {"agree": 3, "disagree": 0}, "on_each_pair's_order": {"agree": 3, "disagree": 0}, "mean_difference": 0.2, "mean_absolute_difference_as_percent_of_the_mean_size": 1.6, "mean_absolute_difference_in_changes_between_members_as_percent_of_their_mean_size": 8.6}, "LAK against r²SCAN": {"on_each_member's_sign": {"agree": 3, "disagree": 0}, "on_each_pair's_order": {"agree": 3, "disagree": 0}, "mean_difference": 0.167, "mean_absolute_difference_as_percent_of_the_mean_size": 1.9, "mean_absolute_difference_in_changes_between_members_as_percent_of_their_mean_size": 14.3}, "HSE06 against r²SCAN": {"on_each_member's_sign": {"agree": 3, "disagree": 0}, "on_each_pair's_order": {"agree": 2, "disagree": 1}, "mean_difference": -1.0, "mean_absolute_difference_as_percent_of_the_mean_size": 9.0, "mean_absolute_difference_in_changes_between_members_as_percent_of_their_mean_size": 74.3}, "r²SCAN with spin–orbit coupling against r²SCAN": {"on_each_member's_sign": {"agree": 3, "disagree": 0}, "on_each_pair's_order": {"agree": 3, "disagree": 0}, "mean_difference": 0.667, "mean_absolute_difference_as_percent_of_the_mean_size": 5.3, "mean_absolute_difference_in_changes_between_members_as_percent_of_their_mean_size": 34.3}}}, {"quantity": "the mean weak-field Hall coefficient at 295 K, for equal relaxation times, in 1e-10 m³/C", "methods_and_checks": ["Plane-wave PAW DFT, on perfect crystals at zero pressure, some of which may really be disordered, or stable only at another pressure or temperature. The main method is r²SCAN. Every method takes the main one's 0 K lattice. The transport is semiclassical, and the scattering isn't calculated: all states are assumed to have equal times. The mean is a third of the Hall tensor's trace, and is negative for electrons. Our Hall coefficients missed their lab check, which was fixed beforehand for equal paths. In 15 nonmagnetic compounds at room temperature, two of them silicides and none an aluminide, the main method's differed from the measured ones by a median 59%, with one sign wrong, and 5 of 14 elements' signs were wrong too. For equal times the compounds' differed by 57%, with no sign wrong. With the phonons' own scattering they differed by 39%, with no sign wrong, in the 14 that gave a value. Most of the measurements are of films or were read off figures, and three doubtful ones were left out. Other studies of three of our worst misses, which we looked for only afterwards, differ from those used by up to tenfold and lie nearer to ours, so these figures may overstate our errors up to twofold."], "members": [{"member": "GeNb3S6 (P6_3/mcm)", "note": "In HSE06 the program warned of a possible lower state, with a gap or unpaired spins, though true metals can get that warning too. None was searched for. In r²SCAN its ρλ differs 12-fold between directions, so a polycrystal's Hall coefficient can lie far from this mean.", "r²SCAN": 9.18, "PBEsol": 9.74, "LAK": 8.98, "HSE06": 8.92, "r²SCAN with spin–orbit coupling": 9.46}, {"member": "SnNb3S6 (P6_3/mcm)", "note": "In HSE06 the program warned of a possible lower state, with a gap or unpaired spins, though true metals can get that warning too. None was searched for. In r²SCAN its ρλ differs 22-fold between directions, so a polycrystal's Hall coefficient can lie far from this mean. In r²SCAN, LAK, HSE06 and r²SCAN with spin–orbit coupling it conducts so poorly in some direction that the Hall components with the current or the Hall voltage along it, and so their mean, may be numerically unsure.", "r²SCAN": 9.32, "PBEsol": 10.4, "LAK": 9.01, "HSE06": 8.26, "r²SCAN with spin–orbit coupling": 10.1}, {"member": "PbNb3S6 (P6_3/mcm)", "note": "In HSE06 the program warned of a possible lower state, with a gap or unpaired spins, though true metals can get that warning too. None was searched for. In r²SCAN its ρλ differs 22-fold between directions, so a polycrystal's Hall coefficient can lie far from this mean. In r²SCAN, LAK, HSE06 and r²SCAN with spin–orbit coupling it conducts so poorly in some direction that the Hall components with the current or the Hall voltage along it, and so their mean, may be numerically unsure.", "r²SCAN": 8.19, "PBEsol": 8.74, "LAK": 8.38, "HSE06": 8.51, "r²SCAN with spin–orbit coupling": 9.19}], "agreement": {"margin": 0.05, "all methods": {"on_each_member's_sign": {"agree": 3, "disagree": 0}, "on_each_pair's_order": {"agree": 1, "disagree": 2}}, "PBEsol against r²SCAN": {"on_each_member's_sign": {"agree": 3, "disagree": 0}, "on_each_pair's_order": {"agree": 3, "disagree": 0}, "mean_difference": 0.73, "mean_absolute_difference_as_percent_of_the_mean_size": 8.2, "mean_absolute_difference_in_changes_between_members_as_percent_of_their_mean_size": 46.9}, "LAK against r²SCAN": {"on_each_member's_sign": {"agree": 3, "disagree": 0}, "on_each_pair's_order": {"agree": 2, "disagree": 0, "too_close_to_tell": 1}, "mean_difference": -0.107, "mean_absolute_difference_as_percent_of_the_mean_size": 2.6, "mean_absolute_difference_in_changes_between_members_as_percent_of_their_mean_size": 44.2}, "HSE06 against r²SCAN": {"on_each_member's_sign": {"agree": 3, "disagree": 0}, "on_each_pair's_order": {"agree": 1, "disagree": 2}, "mean_difference": -0.333, "mean_absolute_difference_as_percent_of_the_mean_size": 6.1, "mean_absolute_difference_in_changes_between_members_as_percent_of_their_mean_size": 122.1}, "r²SCAN with spin–orbit coupling against r²SCAN": {"on_each_member's_sign": {"agree": 3, "disagree": 0}, "on_each_pair's_order": {"agree": 3, "disagree": 0}, "mean_difference": 0.687, "mean_absolute_difference_as_percent_of_the_mean_size": 7.7, "mean_absolute_difference_in_changes_between_members_as_percent_of_their_mean_size": 63.7}}}, {"quantity": "the transverse magnetoresistance at 295 K, in 10 T and for a path of 10 nm, in %", "methods_and_checks": ["Plane-wave PAW DFT, on perfect crystals at zero pressure, some of which may really be disordered, or stable only at another pressure or temperature. The main method is r²SCAN. Every method takes the main one's 0 K lattice. The transport is semiclassical, and the scattering isn't calculated: all states are assumed to have equal paths. It's a mean over three axes at right angles, and has no lab check."], "members": [{"member": "GeNb3S6 (P6_3/mcm)", "note": "In HSE06 the program warned of a possible lower state, with a gap or unpaired spins, though true metals can get that warning too. None was searched for.", "r²SCAN": 1.9, "PBEsol": 2.0, "LAK": 1.9, "HSE06": 1.9, "r²SCAN with spin–orbit coupling": 2.9}, {"member": "SnNb3S6 (P6_3/mcm)", "note": "In HSE06 the program warned of a possible lower state, with a gap or unpaired spins, though true metals can get that warning too. None was searched for.", "r²SCAN": 2.1, "PBEsol": 2.2, "LAK": 2.1, "HSE06": 1.8, "r²SCAN with spin–orbit coupling": 3.2}, {"member": "PbNb3S6 (P6_3/mcm)", "note": "In HSE06 the program warned of a possible lower state, with a gap or unpaired spins, though true metals can get that warning too. None was searched for.", "r²SCAN": 0.92, "PBEsol": 1.1, "LAK": 0.84, "HSE06": 0.98, "r²SCAN with spin–orbit coupling": 2.2}], "agreement": {"margin": 0.01, "all methods": {"on_each_member's_sign": {"agree": 3, "disagree": 0}, "on_each_pair's_order": {"agree": 2, "disagree": 1}}, "PBEsol against r²SCAN": {"on_each_member's_sign": {"agree": 3, "disagree": 0}, "on_each_pair's_order": {"agree": 3, "disagree": 0}, "mean_difference": 0.127, "mean_absolute_difference_as_percent_of_the_mean_size": 7.7, "mean_absolute_difference_in_changes_between_members_as_percent_of_their_mean_size": 6.8}, "LAK against r²SCAN": {"on_each_member's_sign": {"agree": 3, "disagree": 0}, "on_each_pair's_order": {"agree": 3, "disagree": 0}, "mean_difference": -0.0267, "mean_absolute_difference_as_percent_of_the_mean_size": 1.6, "mean_absolute_difference_in_changes_between_members_as_percent_of_their_mean_size": 6.8}, "HSE06 against r²SCAN": {"on_each_member's_sign": {"agree": 3, "disagree": 0}, "on_each_pair's_order": {"agree": 2, "disagree": 1}, "mean_difference": -0.08, "mean_absolute_difference_as_percent_of_the_mean_size": 7.3, "mean_absolute_difference_in_changes_between_members_as_percent_of_their_mean_size": 30.5}, "r²SCAN with spin–orbit coupling against r²SCAN": {"on_each_member's_sign": {"agree": 3, "disagree": 0}, "on_each_pair's_order": {"agree": 3, "disagree": 0}, "mean_difference": 1.13, "mean_absolute_difference_as_percent_of_the_mean_size": 68.7, "mean_absolute_difference_in_changes_between_members_as_percent_of_their_mean_size": 23.7}}}]}